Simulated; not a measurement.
{"formula": "Ba2WO3F4", "space_group": "Cc", "property": "barrier to an ion's migration", "of": {"ion": "Ba", "charge": 2, "mechanism": "interstitial", "path": "the easiest"}, "method": {"name": "r²SCAN in a supercell, on paths from nudged elastic bands in the learned potential PET-MAD", "program": "The DFT code, with UPET 0.3.1 and ASE 3.30 for the paths", "known_error": "For insulators' own interstitials we have compared only four barriers with measurements, and plain r²SCAN was 0.2 to 0.4 eV too low for F in three fluorites, and 0.06 for Ag in AgBr; the highest of those barriers is about 1.0 eV."}, "notes": ["The barrier is the least energy, above the lowest form of one isolated interstitial, at which the hops that were found join into an endless path. The energy to make the interstitial, its binding to other defects, and zero-point motion are left out.", "The supercell has 60 atoms and repeats every 9.3 Å, with the crystal's lattice held. The interstitial is made by adding Ba²⁺, against a uniform background charge, so no polaron goes with it.", "The potential's own figures, the hops' lengths and the size corrections come from structures that the learned potential PET-MAD relaxed and DFT didn't. The potential was trained on r²SCAN, and has no notion of charge.", "Each energy has its own size correction, for the strain between the defect and its periodic copies, which the potential finds in a cell of 300 atoms. By a sum over point charges, the charge's interaction with its copies makes the barrier too high by about 0.4 eV divided by the static permittivity, which wasn't calculated.", "The limiting hop is that of DFT's path, and needn't be the one that sets the potential's own barrier.", "The search follows a limited number of forms and hops, and can miss a lower path.", "Fixed settings of the search for hops, unless a run says otherwise: BFGS relaxes the defect's forms to 0.015 eV/Å or for 150 steps, whichever comes first. Each hop is first relaxed halfway along, in up to 5 of the roomiest ways past the atoms in between. Only hops that may bear on a barrier, and a few more, get a band, by one of those ways. Another way gets one only if its middle lies below that band's top, so a lower way can be missed. A band starts with 5 to 9 images between its ends, and has springs of 1 eV/Å² and the improved tangent. FIRE moves it to 0.3 eV/Å or for 25 steps, and then, with its top image climbing and looser limits for the others, to 0.04 eV/Å or for 80 steps. A band that passes a resting place is split there. A top image that hasn't settled is then moved on its own, by BFGS. A hop is given up if its ends relax to other places, if over 0.12 eV/Å is left on its top image, or if an atom jumps over 2.2 Å between images. In a larger cell BFGS relaxes each form and saddle to 0.01 eV/Å or for 110 steps, with a saddle kept from moving along its unstable mode, or along its band if none is found. It counts as lost there if its fastest atom's distance to one of its 4 nearest neighbours changes by over 0.3 Å. Any band still running 120 minutes into the search is stopped, and so is any relaxation at 180 minutes.", "Fixed settings of the denser bands in PET-MAD: up to 12 hops that still have no saddle, and may decide the easiest path or the barrier that was asked for, get such bands from two starts, and keep the lower. Those have 7 to 35 images between their ends, whatever number the run has set, and springs of 5 eV/Å². FIRE moves them whole for up to 250 steps, and only then do their top images climb, by BFGS. They are given up 220 minutes into the search, and in this potential the search's other two limits on time are 180 minutes longer than usual.", "Fixed settings of DFT's correction of a hop: it takes up to 10 quasi-Newton steps, which start from the potential's force constants and move no atom over 0.2 Å. They end once the next is predicted to change the energy by under 0.02 eV, or 0.06 after the last that is allowed, and that change is added. A saddle whose first forces reach 0.15 eV/Å (rms) is also tested by a step off it, if any step is left.", "The values leave out spin–orbit coupling.", "The remaining notes are on the crystal's structure and ground state.", "In a wide-gap oxide of Ti, V, Nb, Ta, Mo or W, the gap in r²SCAN is typically 0 to 15% below the measured edge of absorption, by our tests.", "With spin–orbit coupling a gap in r²SCAN is usually too narrow, so it needn't be nearer the real one than the gap without."], "values": {"barrier_eV": 1.19, "path_crosses_the_crystal": "along c", "hops_calculated_in_DFT": [{"between": "two like interstitial sites", "atoms_move_by_Å": [3.46, 2.71], "saddle_above_the_lowest_form_eV": 1.19}, {"between": "two like interstitial sites", "atoms_move_by_Å": [3.21, 2.81], "saddle_above_the_lowest_form_eV": 1.23}], "neighbours_of_the_ion_that_moves_farthest": {"at_the_limiting_saddle": "3 F at 2.35 to 2.67 Å and 3 O at 2.55 to 2.89 Å", "nearest_other_atom_there": "F at 3.07 Å", "nearest_F_there_had_they_not_moved": "1.52 to 3.24 Å", "nearest_F_when_it_is_on_its_lattice_site": "6 at 2.61 to 2.90 Å"}, "size_correction_in_the_barrier_eV": 0.05, "by_the_learned_potential_alone": {"barrier_eV": 1.13, "energies_along_the_limiting_hop_without_size_correction_eV": [0.0, 0.3, 0.86, 1.11, 0.92, 0.34, 0.01], "limiting_hop_bows_by_Å": 0.2}}, "structure": {"cell": {"a": 11.481, "b": 9.438, "c": 7.186, "beta": 126.06}, "sites": [["Ba", "4a", 0, 0.1181, 0], ["Ba", "4a", 0.2076, 0.3246, 0.6716], ["W", "4a", 0.3827, 0.031, 0.5483], ["O", "4a", 0.0583, 0.4077, 0.1783], ["O", "4a", 0.2833, 0.1835, 0.3929], ["O", "4a", 0.3674, 0.0607, 0.7919], ["F", "4a", 0.0022, 0.1507, 0.3785], ["F", "4a", 0.1886, 0.0834, 0.893], ["F", "4a", 0.32, 0.4628, 0.0567], ["F", "4a", 0.4619, 0.1664, 0.1905]], "relaxed_in": "r²SCAN", "starting_structure": "a calculated one from the Materials Project"}, "ground_state": {"method": "r²SCAN", "program": "dft", "energy_above_hull_meV_per_atom": 0, "magnetic_order": "none"}, "notes_on_the_results": {"notes": ["As the potential relaxes it, without DFT, the interstitial is at (0.19, 0.32, 0.03), with 4 F at 2.36 to 2.72 Å and 3 O at 2.49 to 2.86 Å.", "On the potential's interstitial and saddle, r²SCAN found forces of 0.37 eV/Å (rms). Relaxing them in r²SCAN moved atoms by up to 0.07 Å. That took 1 step for the interstitial and 2 steps for the saddle.", "Of 8 candidate hops, the potential has a finished band for 6. With no correction for the cell's size, it has the limiting hop's top at 1.11 eV. The lowest hops that this calculation left to the potential are one in which 2 atoms move together, by 4.48 and 2.71 Å, with its top at 1.50 eV; one in which 2 atoms move together, by 5.17 and 2.81 Å, at 2.52 eV. Those with no finished band include one of 4.84 Å, whose roughly relaxed middle lies at 2.14 eV.", "Joining hops into one network in all three directions takes 1.23 eV, by a calculation that rests partly on structures which only the potential relaxed.", "In the supercell the potential has 1.25 eV for the saddle that limits its own easiest path, and on the same structures, with no atom moved, a second potential, PET-OMat, has 1.35 eV."]}, "run_times": {"this_property": ["The learned potential PET-MAD, relaxations and nudged elastic bands for an interstitial's hops, then single points of the smaller cell in PET-OMat (61 atoms, at least 6 paths, minima and saddles relaxed again with 301 atoms): 48 min on 16 vCPUs (Intel Xeon).", "The learned potential PET-MAD, finite-difference Hessian to precondition DFT's steps, 3 runs (61 atoms): 30 to 53 s each on 4 vCPUs, summing to 2.2 min.", "r²SCAN single point, 9 runs (61 atoms, 1 k-point, charged cell): 14 to 41 s each on 4 vCPUs, summing to 4.6 min.", "Together these used 13 vCPU-hours."]}}